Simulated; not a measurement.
{"formula": "AcPd4H6", "space_group": "P1", "property": "electric field gradients and quadrupole couplings", "method": {"name": "r²SCAN", "program": "our DFT code", "known_error": "In our tests on 74 crystals, 83 quadrupole couplings of various elements lay typically 10% from the measured ones, and within 25% four times in five, though small ones can be far off."}, "notes": ["The gradients are for atoms at rest. Vzz is the tensor's principal value of largest size. A coupling is the size of eQVzz/h, for the isotope's tabulated quadrupole moment Q (Stone, IAEA, INDC(NDS)-0833, 2021). A site's number counts its element's sites in the structure's order.", "We haven't compared a gradient at Ac with measurement, so the known error doesn't cover it.", "Our tests had no ²H.", "The values leave out spin–orbit coupling."], "caution": "Some of these results are doubtful; see the notes after them.", "structure": {"cell": {"a": 5.162, "b": 5.362, "c": 5.265, "alpha": 95.53, "beta": 106.74, "gamma": 113.75}, "sites": [["Ac", "1a", 0, 0, 0], ["Pd", "1a", 0.2408, 0.5594, 0.7973], ["Pd", "1a", 0.441, 0.7261, 0.3738], ["Pd", "1a", 0.5701, 0.2705, 0.6362], ["Pd", "1a", 0.7969, 0.4412, 0.2298], ["H", "1a", 0.0743, 0.5483, 0.0531], ["H", "1a", 0.149, 0.4317, 0.4458], ["H", "1a", 0.4324, 0.9332, 0.6897], ["H", "1a", 0.5107, 0.4202, 0.9283], ["H", "1a", 0.5969, 0.0729, 0.3349], ["H", "1a", 0.718, 0.5972, 0.515]], "relaxed_in": "r²SCAN", "starting_structure": "a calculated one from the Alexandria database"}, "values": {"sites": {"Ac": {"Vzz_1e21_V_per_m2": 27.6, "asymmetry": 0.39}, "Pd1": {"Vzz_1e21_V_per_m2": -9.05, "asymmetry": 0.87, "isotope": "105Pd", "quadrupole_coupling_size_MHz": 144, "highest_NQR_line_MHz": 39.1}, "Pd2": {"Vzz_1e21_V_per_m2": -3.3, "asymmetry": 0.97, "isotope": "105Pd", "quadrupole_coupling_size_MHz": 52.6, "highest_NQR_line_MHz": 14.0}, "Pd3": {"Vzz_1e21_V_per_m2": 5.89, "asymmetry": 0.31, "isotope": "105Pd", "quadrupole_coupling_size_MHz": 94.0, "highest_NQR_line_MHz": 27.7}, "Pd4": {"Vzz_1e21_V_per_m2": 7.62, "asymmetry": 0.54, "isotope": "105Pd", "quadrupole_coupling_size_MHz": 122, "highest_NQR_line_MHz": 34.7}, "H1": {"Vzz_1e21_V_per_m2": 0.47, "asymmetry": 0.17, "Vzz_axis": "towards a neighbouring Pd", "isotope": "2H", "quadrupole_coupling_size_MHz": 0.033, "highest_NQR_line_MHz": 0.026}, "H2": {"Vzz_1e21_V_per_m2": 0.35, "asymmetry": 0.65, "Vzz_axis": "towards a neighbouring Pd", "isotope": "2H", "quadrupole_coupling_size_MHz": 0.024, "highest_NQR_line_MHz": 0.022}, "H3": {"Vzz_1e21_V_per_m2": 0.53, "asymmetry": 0.37, "Vzz_axis": "towards a neighbouring Pd", "isotope": "2H", "quadrupole_coupling_size_MHz": 0.037, "highest_NQR_line_MHz": 0.031}, "H4": {"Vzz_1e21_V_per_m2": 0.46, "asymmetry": 0.97, "Vzz_axis": "towards a neighbouring Pd", "isotope": "2H", "quadrupole_coupling_size_MHz": 0.032, "highest_NQR_line_MHz": 0.032}, "H5": {"Vzz_1e21_V_per_m2": 0.5, "asymmetry": 0.68, "Vzz_axis": "towards a neighbouring Pd", "isotope": "2H", "quadrupole_coupling_size_MHz": 0.034, "highest_NQR_line_MHz": 0.032}, "H6": {"Vzz_1e21_V_per_m2": -0.21, "asymmetry": 0.86, "Vzz_axis": "at 63° to its shortest bond (to Pd)", "isotope": "2H", "quadrupole_coupling_size_MHz": 0.014, "highest_NQR_line_MHz": 0.014}}}, "ground_state": {"method": "r²SCAN", "program": "our DFT code", "energy_above_hull_meV_per_atom": 3, "magnetic_order": "none"}, "notes_on_the_results": {"notes": ["The gradient at Pd1, Pd2, Pd3 and Pd4 is what is left of large parts that cancel. In our repeats of gradients over 0.3 × 10²¹ V/m² that passed our other checks, our DFT code's and VASP's sizes differed by over a quarter at 3 of 36 sites of Pd and 12 of 55 of Pt.", "At Ac, Pd1, Pd2, Pd3 and Pd4, a coarser mesh of k-points may change the gradient by up to a quarter, or by 0.04 × 10²¹ V/m² where it is small.", "Where the asymmetry is near 1, Vzz's sign and axis say little."]}, "run_times": {"this_property": ["Our DFT code, r²SCAN single point with electric field gradients, 2 runs (11 atoms): 20 s (768 k-points) and 94 s (1,560 k-points) on 16 vCPUs."]}}